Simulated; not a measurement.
{"step": "MoH2Cp2* → MoH2(cyclo[CCHCHCHCH])(Cp)* + H*", "abbreviations": {"Cp": "cyclopentadienyl, C5H5"}, "face": "Mo₃Si(110)", "about": "Part of a network of reactions for the thermal atomic layer deposition of Mo3Si on itself. The slab was cut from the crystal at rev-vdW-DF2's lattice (a = 4.891 Å), and is 6.7 Å thick, with its lowest 44% of atoms held and Si outermost. In rev-vdW-DF2 it had the lowest surface energy of 15 endings of 5 low-index faces that aren't polar, each in its smallest cell, at chemical potentials midway between those of the film's equilibria with its two neighbouring solids. In rev-vdW-DF2's tests of this slab with Cl, CO and an adatom, a finer k-mesh than the energies' moved an energy of adsorption by up to 0.008 eV (0.5%), a wider cell (where the site was the same) by 0.005 eV (0.3%), and more held layers by 0.05 eV (3.1%), where the percentages are of those energies' mean size.", "method": "Plane-wave PAW DFT in our DFT code. rev-vdW-DF2 made the structures and vibrations, from starts that learned potentials proposed, and r²SCAN+rVV10, optB88-vdW and RPBE are single points on those structures. optB88-vdW is close kin to rev-vdW-DF2, so their agreement shows little, and RPBE has no dispersion, so it binds large fragments too weakly. A star marks what is adsorbed. Each fragment is alone in its cell on a clean face, where a film that grows is crowded and rough. Energies are electronic, with no zero-point energy unless they say so. The slab is Mo72Si36, with its lowest 48 atoms held, in a cell of 2.03 nm² by 25 Å, with a dipole correction. Its k-mesh is 2×2 shifted for structures and 2×2 shifted for energies, which are extrapolated from a Gaussian smearing of 0.2 eV. Each energy had a search for lower electronic states. rev-vdW-DF2's also tested for a magnet, and the other methods have spin only where it found one. Wavenumbers are with the slab held still, so by the reduced mass the stretch of a bond to one of its atoms is too low, by up to about half where that atom is much the lighter. Reactants and products are each at their lowest found, and apart, from runs that aren't among those timed here. For a metal complex that any cycle doses, a whole silane, H2, O2, O3 and N2O, that is only among the forms in which it lands from the gas. Free molecules and solids were relaxed in rev-vdW-DF2 too, in cells and meshes of their own, and each method has one cutoff for them and the slab. Atoms count as bonded within 1.22 times the sum of their covalent radii plus 0.1 Å, and hollows of different stacking aren't told apart.", "search": "The learned potential PET-MAD began 18 scans and 40 guesses with the bonds half made, and refined the lowest, which it also tried at 24 other places. Another learned potential climbed from 32 copies of the lowest tops. DFT tried 2 of the lowest paths, and a lower one may exist. Moves between sites and conformers are taken to be faster than the step. One calculator jumped between all these structures, which is the likely cause of any warning on its trajectory's energy.", "known_errors": ["Against 15 barriers of small molecules on Ru, Rh, Ir and NiAl, derived from measurements (three are those of functionals that match molecular beams, one of them RPBE), the mean absolute error was 0.41 eV (46% of the mean size) in rev-vdW-DF2, 0.50 (55%) in r²SCAN+rVV10, 0.35 (39%) in optB88-vdW and 0.16 (18%) in RPBE. On average rev-vdW-DF2 put the 7 from the gas 0.56 eV (77%) too low, the 5 splittings on the surface 0.29 eV (31%) too low and the 3 recombinations 0.28 eV (22%) too high. In rev-vdW-DF2, 29 differences between them of over 0.2 eV (0.87 on average) were 58% off, and 86% had the right sign. So rev-vdW-DF2 missed our pass mark (0.2 eV and 25%, with differences under 50% off and 85% right in sign). RPBE met it. Trends between faces are barely tested. No measured case had a halogen, a precursor or a large ligand, or was on Mo or a silicide.", "In all 26 whole reactions that were checked against tabulated enthalpies (of metal halides, carbonyls and RuO₄), all four methods put the way from the gaseous precursor to the film too far uphill, by a mean 1.6 to 1.9 eV a molecule (47% to 57% of the mean size). Their spread doesn't show this error, and how it's shared among the steps is unknown.", "A random 162 steps were searched again on PET-MAD alone, about three times as hard and from another seed. In rev-vdW-DF2 its top was over 0.1 eV lower (about 14% of a typical barrier) in 24, and that much higher in 11. Only 10 of the lower ones were converged saddles that lead to the products, and those were at most 0.5 eV lower.", "As a test of the program alone, VASP made r²SCAN+rVV10 single points on the same structures for 1099 steps of smaller fragments without spin. Its barriers differed from our DFT code's by a mean 0.004 eV (0.6% of their mean size), and by at most 0.03."], "outcome": "The top is a saddle that was converged on DFT's forces, with a negative curvature along its mode. DFT relaxations from its two sides gave the structures before and after it. Those could stop at 0.05 eV/Å, so either may be a shelf and no true minimum.", "top_above_the_reactants_eV": {"rev-vdW-DF2": 0.2, "r²SCAN+rVV10": 0.2, "optB88-vdW": 0.3, "RPBE": 0.29, "range": "0.10 eV, 40% of their mean size (0.10 eV without RPBE)"}, "top_above_the_free_molecule_eV": {"rev-vdW-DF2": -1.23, "r²SCAN+rVV10": -1.25, "optB88-vdW": -1.15, "RPBE": 0.53, "range": "1.78 eV, 171% of their mean size (0.10 eV without RPBE)", "signs": "differ, but only by RPBE's"}, "reaction_energy_eV": {"rev-vdW-DF2": -1.09, "r²SCAN+rVV10": -1.18, "optB88-vdW": -1.03, "RPBE": -0.96, "range": "0.22 eV, 21% of their mean size (0.15 eV without RPBE)", "signs": "agree"}, "rates": {"about": "By transition-state theory, at kT/h over the highest in free energy of the top and the two sides, with no tunnelling, diffusion or count of equivalent paths. Where two fragments meet, a constant is per site, and is to be multiplied by both coverages. The adsorbate's atoms vibrate harmonically on a rigid slab, with imaginary modes and those under 50 cm⁻¹ raised to that, which understates the entropy of what is loosely bound.", "°C": [200, 300, 400], "forward": {"rev-vdW-DF2_zero_point_change_to_the_top_eV": -0.12, "rev-vdW-DF2_prefactor_over_the_top_at_300_°C_per_s": "1.0e+13", "log10_rate_constant_per_s": {"rev-vdW-DF2": [12.1, 12.3, 12.5], "r²SCAN+rVV10": [12.1, 12.3, 12.5], "optB88-vdW": [11.1, 11.5, 11.7], "RPBE": [11.1, 11.5, 11.8], "range": [1.0, 0.8, 0.8], "range_without_RPBE": [1.0, 0.8, 0.8]}}, "backward": {"rev-vdW-DF2_zero_point_change_to_the_top_eV": -0.07, "rev-vdW-DF2_prefactor_over_the_top_at_300_°C_per_s": "6.0e+12", "log10_rate_constant_per_s": {"rev-vdW-DF2": [-0.3, 2.1, 3.7], "r²SCAN+rVV10": [-1.2, 1.3, 3.0], "optB88-vdW": [-0.7, 1.7, 3.4], "RPBE": [0.1, 2.4, 4.0], "range": [1.3, 1.1, 1.0], "range_without_RPBE": [0.9, 0.8, 0.7]}}, "from_the_gas": {"about": "Of an ideal gas that is trapped at every collision, and then either leaves or takes this step, on 15 sites a nm².", "collisions_per_site_and_s_at_10_Pa": [5300.0, 4900.0, 4500.0], "log10_chance_per_collision": {"rev-vdW-DF2": [0.0, 0.0, 0.0], "r²SCAN+rVV10": [0.0, 0.0, 0.0], "optB88-vdW": [0.0, 0.0, 0.0], "RPBE": [-9.2, -8.3, -7.7], "range": [9.2, 8.3, 7.7], "range_without_RPBE": [0.0, 0.0, 0.0]}}}, "in_rev-vdW-DF2": {"apart": {"MoH2Cp2*": "Mo to 1 Mo and 1 Si; C to 1 Mo; H to 1 Mo (×3)", "MoH2(cyclo[CCHCHCHCH])(Cp)*": "Mo to 2 Mo and 2 Si; C to 1 Si; C to 1 Mo; H to 1 Mo (×2)", "H*": "H to 3 Mo"}, "along_the_path": {"before": {"eV_against_the_top_on_the_structures_mesh": 0.0, "parting_C16–H17_Å": 1.26, "bonded": "Mo to 2 Mo and 2 Si; C to 1 Si; C to 1 Mo; H to 1 Mo (×2); H to 1 Si"}, "top": {"eV_against_the_top_on_the_structures_mesh": 0.0, "parting_C16–H17_Å": 1.33, "bonded": "Mo to 2 Mo and 2 Si; C to 1 Si; C to 1 Mo; H to 1 Mo (×2); H to 1 Si"}, "after": {"eV_against_the_top_on_the_structures_mesh": -0.73, "parting_C16–H17_Å": 2.39, "bonded": "Mo to 2 Mo and 2 Si; C to 1 Si; C to 1 Mo; H to 3 Mo; H to 1 Mo; H to 1 Si"}}, "at_the_top": {"bonds_to_the_slab_Å": {"Mo1–Si(s)": [2.59, 2.85], "Mo1–Mo(s)": [2.73, 3.01], "C14–Si(s)": [2.03], "C16–Mo(s)": [2.39], "H17–Mo(s)": [1.84], "H22–Mo(s)": [1.9], "H23–Si(s)": [1.77]}, "own_bonds_Å": {"Mo1–C2": 2.3, "Mo1–C4": 2.35, "C2–C4": 1.43, "Mo1–C6": 2.36, "C4–C6": 1.42, "Mo1–C8": 2.33, "C6–C8": 1.43, "Mo1–C10": 2.3, "C2–C10": 1.44, "C8–C10": 1.43, "C12–C14": 1.45, "Mo1–C16": 2.26, "C14–C16": 1.52, "C16–H17": 1.33, "C16–C18": 1.45, "C12–C20": 1.39, "C18–C20": 1.41, "Mo1–H22": 1.8, "Mo1–H23": 1.83}, "bader_charge_e": -0.81, "bader_charges_e": {"Mo1": 1.02, "C2": -0.15, "C4": -0.11, "C6": -0.11, "C8": -0.11, "C10": -0.14, "C12": -0.04, "C14": -0.47, "C16": -0.38, "C18": -0.05, "C20": -0.03}, "work_function_eV": {"clean": 4.7, "with_it": 4.0}, "d_band_centre_of_the_bonded_atoms_when_clean_eV": -0.28, "largest_move_of_a_slab_atom_Å": 0.12, "wavenumbers_cm-1": "218i 53 63 71 93 109 118 139 176 200 231 277 350 356 357 471 535 548 582 589 628 717 723 765 787 790 803 806 814 821 828 831 865 884 902 905 909 946 991 996 1018 1046 1053 1060 1081 1102 1120 1175 1201 1245 1284 1328 1339 1357 1366 1383 1407 1412 1423 1455 2992 3098 3109 3123 3133 3137 3149 3150 3159", "structure_Å": "Mo1 0.00 0.00 1.81; C2 -1.40 0.88 3.42; H3 -1.98 1.78 3.25; C4 -0.11 0.79 4.02; H5 0.49 1.63 4.35; C6 0.26 -0.58 4.08; H7 1.20 -0.96 4.48; C8 -0.80 -1.35 3.53; H9 -0.82 -2.44 3.44; C10 -1.84 -0.46 3.11; H11 -2.80 -0.75 2.70; C12 1.71 3.88 2.78; H13 1.58 4.89 3.15; C14 0.77 3.18 1.93; H15 -0.29 3.20 2.24; C16 1.35 1.80 1.66; H17 2.01 1.88 0.50; C18 2.61 1.82 2.38; H19 3.33 1.00 2.35; C20 2.80 3.05 3.03; H21 3.67 3.32 3.62; H22 -0.12 -1.72 1.28; H23 1.63 -0.84 1.77; Mo(s) -0.49 -1.75 -0.58; Mo(s) 0.65 1.20 -0.55; Si(s) -1.85 0.37 0.04; Si(s) 2.05 -0.93 0.06; Si(s) 0.44 3.87 0.04"}}, "notes": ["Whatever has over nine atoms other than H is in a wider cell than the rest. Each energy is taken against its own cell's clean slab.", "In RPBE the reactant lies above the free molecule at this structure, so that method's rates here mean little."], "run_times": ["a search for a fragment's poses with the learned potential PET-MAD (131 atoms): 2,001 s on 16 vCPUs (Intel Xeon).", "a search for a step's saddles with the learned potential PET-MAD (131 atoms): 1,103 s on 16 vCPUs (AMD EPYC).", "rev-vdW-DF2 search for a saddle and its ends in our DFT code, with the learned potential PET-MAD choosing the steps (131 atoms): 3,548 s on 16 vCPUs (Intel Xeon).", "rev-vdW-DF2 relaxation of a slab in our DFT code (108 atoms): 55 s on 16 vCPUs (AMD EPYC).", "rev-vdW-DF2 single point on a slab in our DFT code, with a search for lower electronic states, 3 runs (108 to 131 atoms): 33 to 748 s each on 16 vCPUs (AMD EPYC, Intel Xeon).", "r²SCAN+rVV10 single point on a slab in our DFT code, with a search for lower electronic states, 2 runs (108 to 131 atoms): 122 to 202 s each on 16 vCPUs (AMD EPYC).", "optB88-vdW single point on a slab in our DFT code, with a search for lower electronic states, 2 runs (108 to 131 atoms): 48 to 97 s each on 16 vCPUs (AMD EPYC).", "RPBE single point on a slab in our DFT code, with a search for lower electronic states, 2 runs (108 to 131 atoms): 31 to 85 s each on 16 vCPUs (AMD EPYC).", "searches for saddles and their ends with a learned potential, and not DFT (131 atoms): 34 s on one shared H100.", "rev-vdW-DF2 force constants of an adsorbate by finite differences in our DFT code, 4 runs (131 atoms): 958 to 2,824 s each on 16 vCPUs (AMD EPYC, Intel Xeon)."]}